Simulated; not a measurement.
{"material": "HfO2 with La on 12.5% of the cation sites, Ce on 6.25% of the cation sites and compensating vacancies on 3.12% of the O sites, stress-free", "series": ["Fluorite oxides with 4 La on cation sites, 2 Ce on cation sites and 2 anion vacancies, in a cell of 32 formula units, stress-free: the host changes", "HfO2 with 4 X on cation sites, 2 Ce on cation sites and 2 anion vacancies, in a cell of 32 formula units, stress-free: the element X changes", "HfO2 with 4 La on cation sites, 2 X on cation sites and 2 anion vacancies, in a cell of 32 formula units, stress-free: the element X changes", "HfO2 with 2n La on cation sites, n Ce on cation sites and n anion vacancies, in a cell of 32 formula units, stress-free: the number n changes"], "method": "Plane-wave PAW DFT in our DFT code, with static nuclei, in a neutral periodic cell of 32 formula units, Hf26La4Ce2O62. Structures were searched with the learned potential PET-MAD, which also proposed the steps, and relaxed on r²SCAN+rVV10's forces at the k-point (¼, ¼, ¼). Values in r²SCAN, PBEsol and LDA are each relaxed again in that functional, on its own lattice, and HSE06's are single points on the r²SCAN+rVV10 structures. Energies, gaps and charges are taken on four k-points that include Γ, after a search for lower electronic states, which also tries spin in the main method, and in the others if the gap is narrow. A gap is between the last filled and the first empty level there, a defect's included. The smooth cutoff is centred at 570 eV, or 510 eV in HSE06. The cell's edges are free and its angles held, but for the monoclinic phase's own. The polar phase's long axis is a, its polar and spacer layers alternate along b, and its polar axis is c. Space groups are those of the pure oxides. Each phase was tested for a plateau by relaxing its atoms further, towards 0.001 eV/Å, and then its cell if they moved, and any fall of over 0.5 meV per formula unit was kept. The cations are in one fixed quasi-random arrangement. Coordinations are Hoppe's effective ones, with their weighted bond lengths. PET-MAD tried each compensating vacancy or guest anion on each site in turn, separately in each stress-free phase. With several such vacancies that reaches only a few of their arrangements, so a phase's lowest one may lie several to tens of meV per formula unit under the one that is given. The search for the tetragonal phase leans against forms in which Hf and Zr lose their eighth bond, and of two searches for a sevenfold phase, one that keeps it whole is preferred to one that half collapses. Two cells' levels are lined up by the mean electrostatic potential at their O atoms. There is no vibrational, surface or interface energy.", "known_errors": ["The checks against measurements give mean differences, for r²SCAN+rVV10 unless another method is named. Our marks were set beforehand. A value's is in brackets, and changes between compositions or stresses have to be within 50% of their size, with 80% going the right way.", "The polar phase's lattice constants, against measured ones of HfO2 with Ce, Y or Zr and of ZrO2: 0.6% off on 16 values (mark 1%). This met our marks.", "The HSE06 gap, against a film of Hf0.5Zr0.5O2: 6% too high on 1 value (mark 10%). This met our marks.", "The tetragonal phase's energy over the monoclinic's at 0 K, against the heats of that change in hot HfO2 and ZrO2: 28% too high on 2 values (mark 30%); the change is 98% off. This missed our marks.", "Whether the dopants with which one lab found a high remanent polarisation (Y, La, Sr, Ba, Nd, Sm and Er) favour polar over monoclinic HfO2, at 6.25%, more than those with a low one (Al, Ga, In, Mg, Co and Ni): 42 of 42 pairs go the right way. This met our marks. The order within either group wasn't tested.", "Which way HfO2's phases move with more Y, Sr, Ba, Mg or Ce, against experiment: 5 of 6 go the right way. This met our marks. The wrong one is Mg's.", "Other dopants weren't checked, nor the effects of vacancies or strain.", "VASP's r²SCAN+rVV10 differs by 6% on 23 energies (of 36 meV per formula unit on average).", "In undoped crystals, on 33 energies (of 47 meV per formula unit on average), the differences from the RPA are 6% for r²SCAN+rVV10, 33% for r²SCAN, 13% for PBEsol, 35% for LDA and 50% for HSE06.", "A doped cell's stress-free phases are searched twice, the second time harder. So a lower form may remain.", "Another quasi-random arrangement of the dopants changed 84 energies between phases by 24% on average, and 28 meV per formula unit at most."], "doubts": ["Some of these results are doubtful; see the notes after them."], "energy_over_the_polar_phase_meV_per_formula_unit": {"monoclinic (P2₁/c)": {"r²SCAN+rVV10": 40.3, "r²SCAN": 24.9, "PBEsol": 26.6, "LDA": 42.9, "HSE06": 18.2, "methods_agree_on_the_sign": "yes"}, "antipolar orthorhombic (Pbca)": {"r²SCAN+rVV10": 5.7, "r²SCAN": 7.4, "PBEsol": 8.1, "LDA": 6.7, "HSE06": 9.1, "methods_agree_on_the_sign": "yes"}, "tetragonal (P4₂/nmc)": {"r²SCAN+rVV10": -5.9, "r²SCAN": -5.3, "PBEsol": -6.7, "LDA": -12.3, "HSE06": -3.7, "methods_agree_on_the_sign": "yes"}}, "lowest_of_these": {"r²SCAN+rVV10": "tetragonal", "r²SCAN": "tetragonal", "PBEsol": "tetragonal", "LDA": "tetragonal", "HSE06": "tetragonal"}, "r²SCAN+rVV10_over_the_polar_phase_in_two_other_quasi_random_arrangements_searched_once_meV_per_formula_unit": [{"monoclinic": -3.0, "antipolar": 4.7, "tetragonal": -60.0}, {"monoclinic": -12.9, "antipolar": -21.2, "tetragonal": -65.3}], "changes": {"from": "HfO2, stress-free", "the monoclinic (P2₁/c) phase's energy over the polar phase's, in meV per formula unit": {"r²SCAN+rVV10": 84.5, "r²SCAN": 86.6, "PBEsol": 87.4, "LDA": 92.5, "HSE06": 87.5, "methods_agree_on_the_sign": "yes"}, "the antipolar orthorhombic (Pbca) phase's energy over the polar phase's, in meV per formula unit": {"r²SCAN+rVV10": 25.5, "r²SCAN": 23.4, "PBEsol": 24.8, "LDA": 25.3, "HSE06": 22.5, "methods_agree_on_the_sign": "yes"}, "the tetragonal (P4₂/nmc) phase's energy over the polar phase's, in meV per formula unit": {"r²SCAN+rVV10": -87.2, "r²SCAN": -88.0, "PBEsol": -82.0, "LDA": -80.6, "HSE06": -80.9, "methods_agree_on_the_sign": "yes"}, "the polar phase's gap, in eV": {"r²SCAN+rVV10": -3.05, "r²SCAN": -3.08, "PBEsol": -2.68, "LDA": -2.64, "HSE06": -2.74, "methods_agree_on_the_sign": "yes"}, "the polar phase's last filled and first empty levels, in eV": {"HSE06": [0.11, -2.64]}}, "phases": {"polar orthorhombic (Pca2₁)": {"search": "PET-MAD relaxed 323 starts, of which 168 kept this phase, and r²SCAN+rVV10 refined 7.", "r²SCAN+rVV10": {"a_b_c_A": [5.266, 5.15, 5.154], "volume_per_cation_site_A3": 34.95, "by_element": {"La": {"coordination": 7.1, "bond_A": 2.421, "bader_charge_e": 2.15}, "Hf": {"coordination": 6.5, "bond_A": 2.13, "bader_charge_e": 2.72}, "Ce": {"coordination": 7.4, "bond_A": 2.321, "bader_charge_e": 2.4}, "O": {"coordination": 3.3, "bond_A": 2.155, "bader_charge_e": -1.36}}, "mean_anion_shifts_from_fluorite_A": {"tetragonal_along_a": 0.273, "polar_along_c": 0.185, "antipolar_along_c": 0.2}, "rms_shift_from_the_pure_phase_A": 0.32}, "r²SCAN": {"a_b_c_A": [5.286, 5.163, 5.169]}, "PBEsol": {"a_b_c_A": [5.257, 5.146, 5.149]}, "LDA": {"a_b_c_A": [5.208, 5.105, 5.107]}, "gap_eV": {"r²SCAN+rVV10": 1.93, "r²SCAN": 1.9, "PBEsol": 1.7, "LDA": 1.73, "HSE06": 3.4}, "lowest_sites_found": [{"what": "anion vacancy", "bonded_sites": ["Hf", "Hf", "Hf"], "nearest_dopant_A": 3.5, "nearest_vacancy_A": 3.0}, {"what": "anion vacancy", "bonded_sites": ["Hf", "Hf", "La"], "nearest_dopant_A": 2.1, "nearest_vacancy_A": 3.0}]}, "monoclinic (P2₁/c)": {"search": "PET-MAD relaxed 347 starts, of which 113 kept this phase, and r²SCAN+rVV10 refined 13.", "r²SCAN+rVV10": {"a_b_c_A": [5.347, 5.172, 5.259], "angles_deg": [90.0, 90.0, 97.7], "volume_per_cation_site_A3": 36.03, "by_element": {"La": {"coordination": 6.5, "bond_A": 2.397, "bader_charge_e": 2.15}, "Hf": {"coordination": 6.4, "bond_A": 2.123, "bader_charge_e": 2.71}, "Ce": {"coordination": 6.6, "bond_A": 2.274, "bader_charge_e": 2.38}, "O": {"coordination": 3.2, "bond_A": 2.146, "bader_charge_e": -1.35}}}, "r²SCAN": {"a_b_c_A": [5.38, 5.196, 5.261], "angles_deg": [90.0, 90.0, 97.9]}, "PBEsol": {"a_b_c_A": [5.35, 5.179, 5.25], "angles_deg": [90.0, 90.0, 98.1]}, "LDA": {"a_b_c_A": [5.284, 5.128, 5.218], "angles_deg": [90.0, 90.0, 98.0]}, "gap_eV": {"r²SCAN+rVV10": 2.05, "r²SCAN": 2.03, "PBEsol": 1.82, "LDA": 1.86, "HSE06": 3.58}, "last_filled_and_first_empty_levels'_shifts_from_the_polar_phase_eV": {"HSE06": [0.02, 0.21]}, "lowest_sites_found": [{"what": "anion vacancy", "bonded_sites": ["Ce", "Hf", "La"], "nearest_dopant_A": 2.0, "nearest_vacancy_A": 8.7}, {"what": "anion vacancy", "bonded_sites": ["Hf", "Hf", "La"], "nearest_dopant_A": 2.1, "nearest_vacancy_A": 8.7}]}, "antipolar orthorhombic (Pbca)": {"search": "PET-MAD relaxed 251 starts, of which 215 kept this phase, and r²SCAN+rVV10 refined 8.", "r²SCAN+rVV10": {"a_b_c_A": [5.293, 5.1, 5.164], "volume_per_cation_site_A3": 34.85, "by_element": {"La": {"coordination": 6.8, "bond_A": 2.419, "bader_charge_e": 2.15}, "Hf": {"coordination": 6.6, "bond_A": 2.13, "bader_charge_e": 2.72}, "Ce": {"coordination": 6.4, "bond_A": 2.272, "bader_charge_e": 2.4}, "O": {"coordination": 3.2, "bond_A": 2.149, "bader_charge_e": -1.36}}}, "r²SCAN": {"a_b_c_A": [5.305, 5.115, 5.181]}, "PBEsol": {"a_b_c_A": [5.275, 5.103, 5.165]}, "LDA": {"a_b_c_A": [5.217, 5.064, 5.125]}, "gap_eV": {"r²SCAN+rVV10": 2.24, "r²SCAN": 2.21, "PBEsol": 1.99, "LDA": 1.99, "HSE06": 3.85}, "last_filled_and_first_empty_levels'_shifts_from_the_polar_phase_eV": {"HSE06": [-0.13, 0.33]}, "lowest_sites_found": [{"what": "anion vacancy", "bonded_sites": ["Hf", "Hf", "La"], "nearest_dopant_A": 2.0, "nearest_vacancy_A": 5.4}, {"what": "anion vacancy", "bonded_sites": ["Hf", "Hf", "La"], "nearest_dopant_A": 2.0, "nearest_vacancy_A": 5.4}]}, "tetragonal (P4₂/nmc)": {"search": "PET-MAD relaxed 283 starts, of which 205 kept this phase, and r²SCAN+rVV10 refined 18.", "r²SCAN+rVV10": {"a_b_c_A": [5.251, 5.164, 5.132], "volume_per_cation_site_A3": 34.79, "by_element": {"La": {"coordination": 7.3, "bond_A": 2.431, "bader_charge_e": 2.15}, "Hf": {"coordination": 6.6, "bond_A": 2.135, "bader_charge_e": 2.72}, "Ce": {"coordination": 7.1, "bond_A": 2.32, "bader_charge_e": 2.41}, "O": {"coordination": 3.3, "bond_A": 2.16, "bader_charge_e": -1.36}}, "rms_shift_from_the_pure_phase_A": 0.38, "share_of_Hf_and_Zr_with_eight_bonds_of_those_that_vacancies_allow": 0.36}, "r²SCAN": {"a_b_c_A": [5.291, 5.191, 5.142]}, "PBEsol": {"a_b_c_A": [5.248, 5.162, 5.125]}, "LDA": {"a_b_c_A": [5.169, 5.116, 5.086]}, "gap_eV": {"r²SCAN+rVV10": 1.75, "r²SCAN": 1.72, "PBEsol": 1.55, "LDA": 1.61, "HSE06": 3.24}, "last_filled_and_first_empty_levels'_shifts_from_the_polar_phase_eV": {"HSE06": [-0.06, -0.21]}, "lowest_sites_found": [{"what": "anion vacancy", "bonded_sites": ["Hf", "Hf", "Hf", "La"], "nearest_dopant_A": 2.1, "nearest_vacancy_A": 3.3}, {"what": "anion vacancy", "bonded_sites": ["Hf", "Hf", "Hf", "La"], "nearest_dopant_A": 2.1, "nearest_vacancy_A": 3.3}]}, "non-polar orthorhombic (Pbcn)": {"search": "PET-MAD relaxed 403 starts, of which 19 kept this phase, and r²SCAN+rVV10 refined 6.", "not_found": "In r²SCAN+rVV10 it relaxed to a structure nearer to the polar phase. It ended 0.36 Å rms from the pure polar phase, with 6 atoms over 0.7 Å from its sites, and 40% of the way to the tetragonal phase. That end lies at +9.1 meV per formula unit from the polar phase."}}, "r²SCAN+rVV10_structure_of_the_polar_phase": {"cell_A": [[10.532, 0.0, 0.0], [0.0, 10.301, 0.0], [0.0, 0.0, 10.308]], "fractional_positions": {"La": "0.9996 0.0159 0.0104; 0.5021 0.4931 0.5172; 0.4996 0.7494 0.7627; 0.7480 0.5016 0.2465", "Hf": "0.0148 0.0037 0.4954; 0.0080 0.2554 0.2655; 0.9801 0.2441 0.7380; 0.0147 0.5200 0.9875; 0.0112 0.5142 0.5001; 0.9896 0.7457 0.2488; 0.9810 0.7508 0.7472; 0.2394 0.0070 0.2536; 0.2273 0.0124 0.7485; 0.2663 0.2431 0.9868; 0.2610 0.2372 0.4973; 0.2306 0.5154 0.7476; 0.2627 0.7516 0.0043; 0.2648 0.7490 0.5061; 0.5230 0.0026 0.0075; 0.5081 0.0062 0.5021; 0.4829 0.2366 0.7479; 0.4912 0.5063 0.0022; 0.4872 0.7416 0.2546; 0.7342 0.9865 0.2690; 0.7339 0.0115 0.7396; 0.7512 0.2419 0.9902; 0.7646 0.2345 0.4860; 0.7556 0.5042 0.7450; 0.7638 0.7373 0.9949; 0.7649 0.7367 0.4997", "Ce": "0.2399 0.5025 0.2522; 0.4985 0.2419 0.2454", "O": "0.1555 0.1621 0.1392; 0.1173 0.1359 0.3800; 0.1270 0.1498 0.6239; 0.1139 0.1645 0.8691; 0.0494 0.4174 0.1621; 0.1393 0.3828 0.4143; 0.0710 0.4106 0.6749; 0.1685 0.4099 0.9240; 0.1280 0.6542 0.1180; 0.1139 0.6441 0.3770; 0.1274 0.6450 0.6199; 0.1135 0.6481 0.8669; 0.0741 0.9141 0.1992; 0.1811 0.9106 0.4323; 0.0611 0.9152 0.6723; 0.1830 0.9074 0.9164; 0.3899 0.1060 0.1164; 0.3661 0.1057 0.3762; 0.3784 0.1168 0.6181; 0.3619 0.1084 0.8679; 0.3583 0.3680 0.1275; 0.3783 0.3538 0.3803; 0.3307 0.3572 0.6492; 0.4202 0.3488 0.8989; 0.3878 0.6169 0.1292; 0.3607 0.6235 0.3768; 0.3622 0.6166 0.6356; 0.3536 0.6054 0.8891; 0.3157 0.8427 0.1853; 0.4323 0.8443 0.4314; 0.3123 0.8621 0.6676; 0.4276 0.8460 0.9561; 0.6628 0.1144 0.1216; 0.6169 0.1194 0.3759; 0.6365 0.1568 0.6205; 0.6089 0.1442 0.8787; 0.6284 0.3740 0.0798; 0.6418 0.3586 0.3881; 0.5952 0.3934 0.7170; 0.6225 0.6536 0.1215; 0.6237 0.6492 0.3762; 0.6543 0.6310 0.6287; 0.6316 0.5923 0.8890; 0.5686 0.9073 0.1857; 0.6769 0.9003 0.4352; 0.5663 0.9385 0.6753; 0.6716 0.8948 0.9095; 0.8888 0.2099 0.1193; 0.8708 0.1113 0.3601; 0.8820 0.1085 0.6132; 0.8523 0.1263 0.8588; 0.8977 0.3634 0.3916; 0.8327 0.3519 0.6373; 0.8763 0.3770 0.8996; 0.8901 0.6241 0.1131; 0.8783 0.6211 0.3805; 0.8892 0.6123 0.6255; 0.8684 0.6168 0.8681; 0.8290 0.8575 0.1572; 0.9208 0.8545 0.4131; 0.8136 0.8474 0.6669; 0.9171 0.8416 0.9087"}}, "notes_on_the_results": {"doubts": ["The cell that is listed as the polar phase is strongly distorted, and lies 35% of the way to the tetragonal phase. The other energies count from it.", "The cell that is listed as tetragonal is so only on average. It has distorted with the cell's own period, and only 36% of the Hf and Zr that could have eight bonds keep them. An undistorted tetragonal phase would lie higher."]}, "run_times": ["one phase's search with PET-MAD, and its r²SCAN+rVV10 relaxations in our DFT code, 20 runs (94 atoms): 770 to 5,709 s each on 8 vCPUs (AMD EPYC, Intel Xeon).", "tighter r²SCAN+rVV10 relaxations of the phases in our DFT code, 12 runs (94 atoms): 93 to 348 s each on 8 vCPUs (AMD EPYC, Intel Xeon).", "r²SCAN+rVV10 single points in our DFT code, with a search for lower electronic states and Bader charges (94 atoms): 1,579 s on 8 vCPUs (AMD EPYC).", "the phases, bands and saddle relaxed again in r²SCAN, in our DFT code, with steps from PET-MAD (94 atoms): 922 s on 8 vCPUs (Intel Xeon).", "tighter r²SCAN relaxations of the phases in our DFT code (94 atoms): 372 s on 8 vCPUs (Intel Xeon).", "r²SCAN single points in our DFT code, with a search for lower electronic states (94 atoms): 579 s on 8 vCPUs (AMD EPYC).", "the phases, bands and saddle relaxed again in PBEsol, in our DFT code, with steps from PET-MAD (94 atoms): 399 s on 8 vCPUs (AMD EPYC).", "tighter PBEsol relaxations of the phases in our DFT code (94 atoms): 201 s on 8 vCPUs (Intel Xeon).", "PBEsol single points in our DFT code, with a search for lower electronic states (94 atoms): 345 s on 8 vCPUs (Intel Xeon).", "the phases, bands and saddle relaxed again in LDA, in our DFT code, with steps from PET-MAD (94 atoms): 910 s on 8 vCPUs (Intel Xeon).", "tighter LDA relaxations of the phases in our DFT code (94 atoms): 1,237 s on 8 vCPUs (Intel Xeon).", "LDA single points in our DFT code, with a search for lower electronic states (94 atoms): 320 s on 8 vCPUs (AMD EPYC).", "HSE06 single points in our DFT code, with a search for lower electronic states (94 atoms): 6,243 s on 16 vCPUs (Intel Xeon).", "r²SCAN+rVV10 single points in our DFT code, with a search for lower electronic states, 2 runs (94 atoms): 370 to 501 s each on 8 vCPUs (Intel Xeon)."]}